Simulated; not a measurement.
{"formula": "Na6(SO4)2ClF", "space_group": "Fm-3m", "property": "spin–orbit splittings at the band edges", "method": {"name": "r²SCAN with spin–orbit coupling", "program": "dft", "known_error": "In our tests on 11 semiconductors with no atom heavier than tellurium, r²SCAN's split-off energies were typically 5% under the measured ones (in Carrier and Wei, arXiv:cond-mat/0403409), while its gaps are usually too narrow, and its spin splittings have had only one test against measurement (Sakano et al., arXiv:1205.3005)."}, "notes": ["The bands, and so the gap, were made self-consistent with spin–orbit coupling, with no atom moved.", "The crystal has an inversion, which with time reversal keeps every level twofold, so no band's spins are split.", "The remaining notes are on the crystal's structure and ground state.", "The gap in r²SCAN is typically 20 to 30% too narrow, by our tests."], "structure": {"cell": {"a": 10.037}, "sites": [["Na", "24e", 0.2782, 0, 0], ["S", "8c", 0.25, 0.25, 0.25], ["Cl", "4a", 0, 0, 0], ["O", "32f", 0.3353, 0.3353, 0.3353], ["F", "4b", 0.5, 0.5, 0.5]], "relaxed_in": "r²SCAN", "starting_structure": "a measured one from the Crystallography Open Database"}, "values": {"r²SCAN_gap_without_the_coupling_eV": 5.62, "r²SCAN_gap_with_the_coupling_eV": 5.62, "valence_top_at": "Γ", "conduction_bottom_at": "Γ", "valence_spin_splitting_meV": 0, "valence_spin_splitting_coefficient_α_eV_Å": 0, "conduction_spin_splitting_meV": 0, "conduction_spin_splitting_coefficient_α_eV_Å": 0}, "ground_state": {"method": "r²SCAN", "program": "dft", "energy_above_hull_meV_per_atom": 0, "magnetic_order": "none"}, "notes_on_the_results": {"notes": ["Without the coupling, neither edge is a threefold level that lies clear of the other bands, so no split-off energy is given."]}, "run_times": {"this_property": ["r²SCAN+SOC single point with band energies (18 atoms, 4×4×4 k-mesh, with a search for the band edges over many further k-points): 7 s on 16 vCPUs (AMD EPYC)."]}}